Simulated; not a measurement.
{"formula": "KYbS2", "space_group": "R-3m", "property": "Bader charges", "method": {"name": "r²SCAN, with Bader's analysis of the density", "program": "our DFT code", "known_error": "In our tests on over 100 crystals, our DFT code's and VASP's mean charges of an element differed by 0.01 e in the median, and by about 0.3 e at most, in perchlorates, where our DFT code's match a calculation with all the electrons."}, "notes": ["A Bader charge is not an oxidation state: in a salt it's usually smaller, and in an alloy it also counts how the atoms share the space.", "Our own script averages the atoms' charges, and gives any maximum of the density on a bond between two like atoms of a non-metal or metalloid to those atoms.", "Electrons between the atoms, as in an electride, count as an atom's unless the density has a maximum there.", "The values leave out spin–orbit coupling.", "The remaining notes are on the crystal's structure and ground state.", "r²SCAN binds trivalent Yb too weakly, by about 0.6 eV for each Yb atom beyond its usual error, and divalent YbCl₂ by 0.4, in our tests against measurement. It also puts Yb's filled 4f levels too high, which narrows the gap of a compound of divalent Yb or closes it.", "r²SCAN can give a metal moments that are too large, or that the real one lacks, and can choose the wrong order."], "caution": "The crystal's structure or ground state is in some doubt; see the notes after the results.", "structure": {"cell": {"a": 4.018, "c": 21.696}, "sites": [["K", "3a", 0, 0, 0], ["Yb", "3b", 0, 0, 0.5], ["S", "6c", 0, 0, 0.2327]], "relaxed_in": "r²SCAN", "starting_structure": "a measured one from the Crystallography Open Database"}, "values": {"mean_charges_e": {"K": 0.81, "Yb": 1.88, "S": -1.34}, "mean_basin_volumes_Å3": {"K": 20.9, "Yb": 14.6, "S": 32.8}}, "ground_state": {"method": "r²SCAN", "program": "our DFT code", "energy_above_hull_meV_per_atom": 0, "magnetic_order": "antiferromagnetic"}, "notes_on_the_results": {"notes": ["The remaining notes are on the crystal's structure and ground state.", "With an open 4f shell on Yb, the crystal may really have a gap: in our tests r²SCAN left none in NaYbS₂, to which HSE06 gave 2.2 eV."]}, "run_times": {"this_property": ["Our DFT code, r²SCAN single point with Bader charges (16 atoms, 784 k-points, spin-polarised): 4.7 min on 16 vCPUs (AMD EPYC)."]}}